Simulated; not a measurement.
{"formula": "Hf3CuAl3Si2", "space_group": "P-62m", "property": "Bader charges", "method": {"name": "r²SCAN, with Bader's analysis of the density", "program": "our DFT code", "known_error": "In our tests on over 100 crystals, our DFT code's and VASP's mean charges of an element differed by 0.01 e in the median, and by about 0.3 e at most, in perchlorates, where our DFT code's match a calculation with all the electrons."}, "notes": ["A Bader charge is not an oxidation state: in a salt it's usually smaller, and in an alloy it also counts how the atoms share the space.", "Our own script averages the atoms' charges, and gives any maximum of the density on a bond between two like atoms of a non-metal or metalloid to those atoms.", "Electrons between the atoms, as in an electride, count as an atom's unless the density has a maximum there.", "The values leave out spin–orbit coupling."], "values": {"mean_charges_e": {"Hf": 1.33, "Cu": -2.75, "Al": 1.27, "Si": -2.54}, "mean_basin_volumes_Å3": {"Hf": 14.8, "Cu": 22.5, "Al": 9.3, "Si": 25.0}}, "structure": {"cell": {"a": 6.687, "c": 3.741}, "sites": [["Hf", "3f", 0.3959, 0, 0], ["Cu", "1a", 0, 0, 0], ["Al", "3g", 0.7527, 0, 0.5], ["Si", "2d", "1/3", "2/3", 0.5]], "relaxed_in": "r²SCAN", "starting_structure": "a calculated one from the Alexandria database"}, "ground_state": {"method": "r²SCAN", "program": "our DFT code", "energy_above_hull_meV_per_atom": 42, "magnetic_order": "none"}, "notes_on_the_results": {"notes": ["The remaining notes are on the crystal's structure and ground state.", "Spin–orbit coupling takes the ground state's density of states at the Fermi level from 0.20 to 0.15 per eV per atom."]}, "run_times": {"this_property": ["Our DFT code, r²SCAN single point with Bader charges (9 atoms, 832 k-points): 44 s on 4 vCPUs (AMD EPYC)."]}}